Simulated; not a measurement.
{"material": "amorphous Ga₁₉Se₈₁", "family": "selector and phase-change alloys", "design": {"base": "Se", "second": "Ga", "second_percent": 19, "third": null, "third_percent": 0, "fourth": null, "fourth_percent": 0}, "nominal_atomic_percent": {"Ga": 19.0, "Se": 81.0}, "method": "A learned potential (a NEP) made 4 melts of about 100 atoms at 1400 K. The DFT code then cooled them on r²SCAN+rVV10's own forces, from 1200 to 300 K at 14 K/ps under 0.3 GPa, at Γ, with large-core PAW datasets, a cutoff of 300 eV, a smearing of 0.15 eV, steps of 10 fs and a loose convergence of the electrons. It then relaxed the atoms and the volume at 0 K, with its usual datasets. The load was chosen to bring six trial glasses near their measured densities when a learned potential cooled them. So fast a quench leaves more disorder than a real glass has, and the composition may really crystallise or unmix. The DFT code calculated the cells in r²SCAN+rVV10 at Γ, without spin. A cell counts as relaxed if no force is over 0.15 eV/Å. A learned potential proposes how the ions follow a strain or a field, and directions in which it slides are pinned. That can leave one cell's modulus a fifth too high. The moduli are Voigt's averages, an upper bound. Neighbours are counted within 0.4 Å of the sum of their covalent radii but not across four-membered rings, and their means are over the atoms. The mean bond length averages each kind of bond's median. The formation energy is from the elements' crystals, in the same build and at the same cutoff but on their own k-meshes, with no correction. The electrons' responses are plain r²SCAN's. ε∞ and the Born charges are by perturbation theory, on a shifted 2×2×2 mesh. The spectrum is the DFT code's, of independent electrons on a 2×2×2 mesh, with the empty bands raised by HSE06's shift. Tauc's line is fitted where α is 100,000 to 400,000 per cm. The index is at 1550 nm, from that spectrum alone. The index leaves out the defects' absorption, below the Tauc gap or under 0.25 eV in r²SCAN. From that cut up to the foot of the range of Tauc's fit, or to 0.2 eV above the cut if that is higher, ε₂ is capped by a curve of Tauc's form, (1 − cut/E)², which is scaled to meet the spectrum there, so that ε₂ falls to zero with no step. That shape is a choice. The index's standard error holds the cut and the cap still. A nearly gapless cell's index can be a fifth from the others'. The gap between a cell's HSE06 levels is left out where its gap at Γ in r²SCAN+rVV10 is under 0.25 eV, as such a cell may have a lower state with spin. In plain r²SCAN the mean gap of the cells whose HSE06 gaps are given is 0.81 eV at Γ, but 0.75 eV on the spectrum's mesh, so a gap at Γ can overstate a cell's band gap.", "check_against_measurements": "None of these values has been checked against measurements.", "density_g_per_cm3": {"mean": 4.396, "standard_error": 0.031, "cells": 4}, "youngs_modulus_gpa": null, "refractive_index": {"mean": 2.66, "standard_error": 0.039, "cells": 4}, "static_dielectric_constant": {"mean": 10.439, "standard_error": 0.595, "cells": 2}, "tauc_gap_ev": {"mean": 1.373, "standard_error": 0.095, "cells": 4}, "mean_coordination": {"mean": 2.603, "standard_error": 0.023, "cells": 4}, "mean_bond_length_angstrom": {"mean": 2.404, "standard_error": 0.003, "cells": 4}, "formation_energy_ev_per_atom": {"mean": -0.212, "standard_error": 0.005, "cells": 4}, "reuss_lower_bound_on_youngs_modulus_gpa": null, "neighbours": {"Ga": {"Se": {"number": 3.987, "median_distance_angstrom": 2.426}}, "Se": {"Ga": {"number": 0.932, "median_distance_angstrom": 2.426}, "Se": {"number": 1.348, "median_distance_angstrom": 2.373}}}, "spectrum": {"note": "Near and below the gap it includes the defect states that so fast a quench leaves. There one cell's transition can dominate, and so coarse a mesh can exaggerate it.", "photon_energy_ev": [0.4, 0.9, 1.4, 1.9, 2.4, 2.9, 3.4, 3.9, 4.4], "epsilon_2": [0.0, 1.305, 0.678, 1.454, 3.831, 5.41, 6.778, 7.314, 7.204]}, "each_cells_hse06_gap_between_levels_at_gamma_ev": [null, 1.313, 1.311, null], "hse06_shift_of_the_spectrum_ev": 0.508, "each_cells_refractive_index": [2.563, 2.718, 2.728, 2.628], "notes_on_the_results": {"why_null": "Values of youngs_modulus_gpa and reuss_lower_bound_on_youngs_modulus_gpa that aren't known to be sound are left out.", "remarks": ["Cell 1 gave no response to a field. Its gap in r²SCAN is under 0.25 eV, at Γ or on a 2×2×2 mesh, which is too narrow for a response to a field.", "Cell 4 gave no response to a field. Its gap in r²SCAN is under 0.25 eV, at Γ or on a 2×2×2 mesh, which is too narrow for a response to a field.", "HSE06's highest filled and lowest empty levels at Γ may be a defect's.", "HSE06's shift is how much further apart it puts the six levels on each side of the gap, on average, than r²SCAN does.", "Tauc's line is fitted to the cells' mean r²SCAN spectrum of independent electrons, raised by HSE06's shift, where α is 100,000 to 400,000 cm⁻¹.", "The cells that have a spectrum have a mean density of 4.396 g/cm³.", "The index depends on the place and the shape of its cut. With a linear ramp from 0.2 eV below the cut to 0.2 eV above it, in place of the cap, it would be 2.681."]}, "run_times": ["melt and quench on a learned NEP in LAMMPS, and an anneal on PET-MAD-S 1.6, of which only 4 hot melts are used here, 6 runs (97 to 104 atoms): 1,029 to 1,109 s each on 4 vCPUs (AMD EPYC).", "r²SCAN+rVV10 dynamics in the DFT code, for one of a quench's four stages, 16 runs (97 to 104 atoms): 178 to 256 s each on one H100.", "r²SCAN+rVV10 relaxation, 4 runs (97 to 104 atoms): 461 to 911 s each on 8 vCPUs (Intel Xeon).", "r²SCAN optical spectrum and HSE06 levels in the DFT code, 4 runs (97 to 104 atoms): 125 to 194 s each on 16 vCPUs (AMD EPYC).", "r²SCAN+rVV10 elastic constants in the DFT code, with the ions' moves proposed by the learned potential PET-MAD-S 1.6, 4 runs (97 to 104 atoms): 212 to 613 s each on 16 vCPUs (AMD EPYC, Intel Xeon).", "r²SCAN response to a field in the DFT code, 2 runs (97 to 103 atoms): 19 to 28 s each on one H100.", "r²SCAN+rVV10 force constants in the DFT code, along moves proposed by the learned potential PET-MAD-S 1.6, 2 runs (97 to 103 atoms): 228 to 296 s each on 16 vCPUs (AMD EPYC, Intel Xeon)."]}